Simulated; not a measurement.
{"formula": "YAg5Al2", "space_group": "Immm", "property": "Bader charges", "method": {"name": "r²SCAN, with Bader's analysis of the density", "program": "our DFT code", "known_error": "In our tests on over 100 crystals, our DFT code's and VASP's mean charges of an element differed by 0.01 e in the median, and by about 0.3 e at most, in perchlorates, where our DFT code's match a calculation with all the electrons."}, "notes": ["Sites are numbered by element in the order of the structure's list, and are given only where an element's atoms differ by 0.05 e or more.", "A Bader charge is not an oxidation state: in a salt it's usually smaller, and in an alloy it also counts how the atoms share the space.", "Our own script averages the atoms' charges, and gives any maximum of the density on a bond between two like atoms of a non-metal or metalloid to those atoms.", "Electrons between the atoms, as in an electride, count as an atom's unless the density has a maximum there."], "values": {"mean_charges_e": {"Y": 1.67, "Ag": -0.72, "Al": 0.96}, "charges_of_unlike_sites_e": {"Ag1": -0.38, "Ag2": -0.8}, "mean_basin_volumes_Å3": {"Y": 17.2, "Ag": 21.9, "Al": 12.5}}, "structure": {"cell": {"a": 3.645, "b": 7.85, "c": 10.604}, "sites": [["Y", "2a", 0, 0, 0], ["Ag", "2d", 0.5, 0, 0.5], ["Ag", "8l", 0, 0.206, 0.3606], ["Al", "4j", 0.5, 0, 0.2466]], "relaxed_in": "r²SCAN", "starting_structure": "a calculated one from the Alexandria database"}, "ground_state": {"method": "r²SCAN", "program": "our DFT code", "energy_above_hull_meV_per_atom": 105, "magnetic_order": "none"}, "run_times": {"this_property": ["Our DFT code, r²SCAN single point with Bader charges (8 atoms, 640 k-points): 40 s on 4 vCPUs (Intel Xeon)."]}}